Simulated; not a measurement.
{"formula": "InGeSe3", "space_group": "P-31m", "property": "dielectric response", "method": {"name": "r²SCAN perturbation theory for the field, and r²SCAN+rVV10 finite displacements for the vibrations, at 0 K", "program": "dft", "known_error": "In our tests against measurements, in r²SCAN, electronic permittivities of main-group and closed-shell compounds were typically 4% too high (65 crystals), and static ones under 20 were 4% off (85, mostly measured at room temperature)."}, "notes": ["In our tests on crystals that have gaps under 1.5 eV and no Pb or Bi, the electronic permittivity was up to 40% off.", "The indices and the reflectance, at normal incidence, hold well below the gap and above the vibrations, and the polarisability is by Clausius and Mossotti's relation. A single permittivity is a mean over directions, and the single index and the reflectance follow from the mean electronic permittivity. The principal indices are listed lowest first, and the birefringence is their spread.", "Tensors have x along a and y in the plane of a and b, and a Born tensor is that of the atom at its site's listed position, with a row for each direction of the field.", "The listed frequencies are harmonic, at Γ and transverse, with each degenerate set given once. Stability away from Γ wasn't calculated."], "caution": "The crystal's structure or ground state is in some doubt; see the notes after the results.", "values": {"static_permittivity": 13.8, "electronic_permittivity": 8.2, "ionic_permittivity": 5.56, "refractive_index": 2.86, "principal_refractive_indices": [2.437, 3.054, 3.054], "birefringence": 0.617, "reflectance_below_the_gap": 0.233, "electronic_polarisability_Å3_per_formula_unit": 21.6, "static_permittivity_tensor": [[17.4, 0, 0], [0, 17.4, 0], [0, 0, 6.54]], "electronic_permittivity_tensor": [[9.33, 0, 0], [0, 9.33, 0], [0, 0, 5.94]], "born_charges_e": [{"site": "In", "mean": 3.43, "tensor": [[4.18, 0, 0], [0, 4.18, 0], [0, 0, 1.93]]}, {"site": "Ge", "mean": 1.93, "tensor": [[2.58, 0, 0], [0, 2.58, 0], [0, 0, 0.64]]}, {"site": "Se", "mean": -1.79, "tensor": [[-2.57, 0, 0.36], [0, -1.94, 0], [0.1, 0, -0.85]]}], "infrared_active_frequencies_cm-1": [76, 94, 124, 144, 191, 229, 283], "permittivity_that_each_adds": [0.0, 1.31, 2.35, 1.18, 0.12, 0.08, 0.52], "other_optical_frequencies_cm-1": [48, 76, 105, 133, 135, 147, 154, 157, 194, 277, 324], "highest_polar_longitudinal_frequency_cm-1": 297}, "structure": {"cell": {"a": 6.6, "c": 6.791}, "sites": [["In", "2c", "1/3", "2/3", 0], ["Ge", "2e", 0, 0, 0.174], ["Se", "6k", 0.3459, 0, 0.2621]], "relaxed_in": "r²SCAN+rVV10", "starting_structure": "a calculated one, made by putting other elements into a structure from the Materials Project or the Crystallography Open Database and relaxing it with the learned potential PET-OMat"}, "ground_state": {"method": "r²SCAN+rVV10", "program": "dft", "energy_above_hull_meV_per_atom": 0, "magnetic_order": "none"}, "notes_on_the_results": {"notes": ["Of the 5.56 that the ions add to the mean permittivity, 2.35 comes from the vibration at 124 cm⁻¹ (kinetic energy 79% Se and 21% In), 1.31 from that at 94 cm⁻¹ (42% Se, 41% In and 17% Ge) and 1.18 from that at 144 cm⁻¹ (83% Se and 10% In). The polar vibrations' mean frequency, weighted by what each adds and taken over inverse squares, is 123 cm⁻¹.", "The lowest optical vibration's kinetic energy is 61% In and 39% Se, and the highest one's 91% Ge.", "The structure's symmetry forbids piezoelectricity.", "The remaining notes are on the crystal's structure and ground state.", "At its size, the gap in r²SCAN+rVV10 is typically 20 to 40% too narrow, by our tests, and can be under half the real one."]}, "run_times": {"this_property": ["r²SCAN+rVV10 finite-difference Γ-point phonons with their ground state (10 atoms, 5×5×5 k-mesh): 3.1 min on 16 vCPUs (AMD EPYC).", "r²SCAN DFPT permittivity and Born charges with their ground state (10 atoms, 5×5×5 k-mesh, 8×8×8 k-mesh for the field's response in a reduced basis): 5.0 min on 16 vCPUs (Intel Xeon).", "Together these used 2.2 vCPU-hours."]}}